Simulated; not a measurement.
{"formula": "K2LiTmCl6", "space_group": "P2_1/c", "property": "band gap", "method": {"name": "HSE06, without phonons or spin–orbit coupling", "program": "our DFT code"}, "notes": ["Real 4f levels can lie within the gap, and absorb light below it.", "Coordinates of k are in the reciprocal axes of the conventional cell.", "The remaining notes are on the crystal's structure and ground state.", "Tm is calculated as trivalent, with its 4f electrons held in the core, so their moment and levels are left out. Its PAW file is pslibrary's, regenerated with an added f projector that was set by agreement with VASP.", "Tm's empty 4f level may really lie below the conduction band, and narrow the gap."], "values": {"band_gap_eV": 6.99, "gap_type": "direct", "valence_top_at": "Γ", "conduction_bottom_at": "Γ", "least_direct_gap_eV": 6.99}, "structure": {"cell": {"a": 6.995, "b": 7.214, "c": 12.173, "beta": 124.74}, "sites": [["K", "4e", 0.232, 0.0602, 0.7489], ["Li", "2a", 0, 0, 0], ["Tm", "2d", 0.5, 0, 0.5], ["Cl", "4e", 0.1619, 0.2039, 0.4604], ["Cl", "4e", 0.2604, 0.7041, 0.4621], ["Cl", "4e", 0.3239, 0.012, 0.2476]], "relaxed_in": "r²SCAN+rVV10", "starting_structure": "a calculated one from the Alexandria database"}, "ground_state": {"method": "r²SCAN+rVV10", "program": "our DFT code", "energy_above_hull_meV_per_atom": 6, "band_gap_eV": 6.08, "magnetic_order_without_4f_moments": "none"}, "notes_on_the_results": {"notes": ["The valence bands are as high at the zone-boundary point k = (0.5, 0.5, −0.5), to within 0.01 eV."], "on_the_method": {"known_error": "In our tests on 19 halides to which it gave over 6 eV, HSE06 was 2 eV narrower than the measured gap on average."}}, "run_times": {"this_property": ["Our DFT code, HSE06 single point with band energies (20 atoms, 12 k-points, bands at 8 k-points): 2.4 min on 16 vCPUs (AMD EPYC)."]}}